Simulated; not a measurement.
{"formula": "Ba5Ta4O15", "space_group": "P-3m1", "property": "an insulator's optical gap, which is its quasiparticle gap less the exciton's binding", "method": {"name": "G₀W₀ with the Bethe–Salpeter equation, starting from the crystal as relaxed in r²SCAN", "program": "dft", "as_run": ["Optical gap by G₀W₀ and the Bethe–Salpeter equation, in the DFT code, from r²SCAN's states on its structure from r²SCAN. Spin–orbit coupling, phonons and the ions' screening are left out."], "by_quantity": ["optical gap: G₀W₀ and the Bethe–Salpeter equation, for the lowest exciton, which may be dark or indirect"], "in_general": "The lowest singlet exciton's binding energy is taken off G₀W₀'s gap from r²SCAN, which copper can make 1 eV too low. Spin–orbit coupling, phonons and the ions' screening are left out. The result missed 45 measured optical gaps above 3 eV by 0.4 eV on average, against HSE06's 0.8. It was 0.3 eV too high in d⁰ and f⁰ oxides under 5 eV, probably partly because our basis is incomplete, and averaged 0.3 too low above 5 eV. The DFT code calculates the quasiparticle levels and solves the equation. Our own scripts extrapolate both in k-points and basis, subtract the binding from the gap, and use the Wannier–Mott formula for an exciton that is too wide.", "caveats": ["No parameter was fitted to measurement, but r²SCAN is G₀W₀'s usual start here because it came nearest to measured gaps in tests, which may have included this crystal."]}, "notes": ["Optical gap by G₀W₀ and the Bethe–Salpeter equation, in the DFT code, from r²SCAN's states on its structure from r²SCAN. Spin–orbit coupling, phonons and the ions' screening are left out."], "caution": "Some of these results are doubtful; see the notes after them.", "structure": {"cell": {"a": 5.8, "c": 11.85}, "sites": [["Ba", "1a", 0, 0, 0], ["Ba", "2d", "1/3", "2/3", 0.2114], ["Ba", "2d", "1/3", "2/3", 0.5681], ["Ta", "2c", 0, 0, 0.3137], ["Ta", "2d", "1/3", "2/3", 0.8962], ["O", "3e", 0.5, 0, 0], ["O", "6i", 0.1633, 0.8367, 0.3859], ["O", "6i", 0.1689, 0.8311, 0.8093]], "relaxed_in": "r²SCAN", "starting_structure": "a measured one from the Crystallography Open Database"}, "values": {"optical_gap_by_G₀W₀_and_the_Bethe–Salpeter_equation_in_eV": 4.53, "energy_of_the_lowest_direct_exciton_by_G₀W₀_and_the_Bethe–Salpeter_equation_in_eV": 4.56, "excess_of_the_least_direct_gap_over_the_band_gap_by_G₀W₀_before_the_exciton_in_eV": 0.03, "binding_energy_of_the_exciton_that_the_optical_gap_counts_in_eV": 0.56, "band_gap_by_G₀W₀_before_the_exciton_in_eV": 5.09, "is_found_to_have_a_dark_or_weak_lowest_exciton_with_no_bright_line_within_0.4_eV_(counted_as_no_if_its_brightness_isn't_calculated)": false}, "notes_on_the_results": {"notes": ["Band gap by G₀W₀: 5.09 eV, indirect, from A to Γ. At their nearest, the two edges' k-points lie 0.27 Å⁻¹ apart. The least direct gap is 5.12 eV, at A. Other k-points, in another valley or along a flat band, lie so near an edge in energy that whether the gap is direct is too close to tell. Taken at face value, the conduction band is 0.03 eV higher at A than at Γ.", "On r²SCAN's bands, all moved by one shift, the equation binds the lowest singlet exciton by 0.60 eV below the least direct gap, with an electronic permittivity of 4.08 in the random-phase approximation, after numerical corrections to the 0.63 and 0.60 eV that meshes of 32 and 72 k-points give. On G₀W₀'s own levels, by a run on a coarse mesh, that becomes 0.56 eV.", "The lowest singlet is dark, with an oscillator strength under 0.0001 per nm³. It sets the optical gap all the same, since it can still absorb a little, by itself or with a phonon. Where the first bright line lies isn't settled.", "Optical gap: 4.53 eV, with a numerical error of about 0.08 eV. The binding energy is taken off the band gap, which lies a little under the least direct one.", "Spin–orbit coupling narrows r²SCAN's gap by 0.11 eV, which isn't included."], "on_the_method": {"uncertainty_of_the_calculation": {"optical gap": "0.08 eV"}}}, "run_times": {"this_calculation": ["G₀W₀@r²SCAN quasiparticle energies with their ground state, 3 runs (24 atoms): from 42 s (4 k-points, 880 bands, 100 eV screening cutoff) to 66 s (4 k-points, 967 bands, 105 eV screening cutoff) on 4 vCPUs (Intel Xeon), summing to 2.8 min.", "G₀W₀@r²SCAN quasiparticle energies with their ground state, 2 runs (24 atoms): 26 s (18 k-points, 880 bands, 100 eV screening cutoff) and 33 s (4 k-points, 1,785 bands, 165 eV screening cutoff) on 16 vCPUs (AMD EPYC).", "G₀W₀@r²SCAN quasiparticle energies with their ground state (24 atoms, 4 k-points, 3,410 bands, 260 eV screening cutoff): 76 s on 60 vCPUs (AMD EPYC).", "r²SCAN single point with band energies (24 atoms, 36 k-points, bands at 5 k-points): 8 s on 4 vCPUs (AMD EPYC).", "r²SCAN single point with band energies, 3 runs (24 atoms, 196 k-points): from 6 s (bands at 1 k-point) to 11 s (bands at 53 k-points) on 16 vCPUs (AMD EPYC), summing to 23 s.", "r²SCAN DFPT permittivity and Born charges with their ground state (24 atoms, 75 k-points, 144-point k-mesh for the field's response in a reduced basis): 3.7 min on 16 vCPUs (AMD EPYC).", "BSE@r²SCAN singlet and triplet excitons with their ground state and RPA screening, 3 runs (24 atoms, 29 valence and 11 conduction bands, 277 empty bands in the screening, 50 eV screening cutoff): from 34 s (32 k-points) to 2.2 min (72 k-points) on 16 vCPUs (AMD EPYC), summing to 3.4 min.", "BSE@r²SCAN singlet and triplet excitons with their ground state and RPA screening (24 atoms, 32 k-points, 45 valence and 38 conduction bands, 905 empty bands in the screening, 110 eV screening cutoff): 3.5 min on 32 vCPUs (AMD EPYC).", "BSE@G₀W₀@r²SCAN singlet exciton with its quasiparticle energies and ground state (24 atoms, 32 k-points, 29 valence and 11 conduction bands, 784 empty bands in the screening, 100 eV screening cutoff): 9.9 min on 16 vCPUs (AMD EPYC).", "r²SCAN+SOC single point with band energies (24 atoms, 36 k-points, with a search for the band edges over many further k-points): 33 s on 16 vCPUs (AMD EPYC).", "Together these used 8.4 vCPU-hours."]}}